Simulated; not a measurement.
{"formula": "AgCuCr2O4", "space_group": "P-6m2", "property": "magnetic ordering temperature, exchange couplings and magnons", "method": {"name": "r²SCAN+U (U = 1 eV on Cr) fit to collinear orders' energies, with a classical Monte Carlo", "program": "The DFT code and UppASD 6.0.2", "known_error": "On oxides and fluorides with a U it was mostly too low, and came within a quarter of the measured ordering temperature for 7 of 9 in our first test but only 1 of 11 in a second, where it gave 0.1 to 2 times the measured one, and it was far too high for a ferromagnetic iodide."}, "notes": ["These values belong to the calculated collinear order, which may well not be the real one, and another order would have others.", "The couplings are from the energies of collinear orders, with the relaxed crystal held. 16 runs were made, in cells of up to 32 atoms. The k-meshes have 24 to 128 points. The order's distortion, which is averaged out of the structure, is left out of these runs too. It lowers the calculated order, so the model can understate that order's stability and its ordering temperature.", "The model leaves out anisotropy, which can hold a collinear order against a small gain.", "The Curie–Weiss temperature is much rougher than an ordering temperature, and can have the wrong sign where couplings compete.", "A coupling's neighbours are the number of such pairs that an atom of its first site has, on average.", "With the same couplings, quantum spins S would have mean-field and Curie–Weiss temperatures (S + 1)/S times as large as these classical ones.", "With a U the couplings and magnons may still be too strong. Classical spins order too low, which can hide that in the temperature.", "The remaining notes are on the crystal's structure and ground state.", "In our tests on oxides, the gap in r²SCAN with a U missed measured ones by 0.5 eV on average, and was about as often too wide as too narrow.", "r²SCAN+U can choose the wrong magnetic order, or give one to a crystal that really has none."], "caution": "Some of these results are doubtful; see the notes after them.", "structure": {"cell": {"a": 2.978, "c": 11.902}, "sites": [["Ag", "1a", 0, 0, 0], ["Cu", "1d", "1/3", "2/3", 0.5], ["Cr", "2i", "2/3", "1/3", 0.2608], ["O", "2g", 0, 0, 0.1763], ["O", "2h", "1/3", "2/3", 0.3457]], "relaxed_in": "r²SCAN+U (U = 1 eV on Cr)", "starting_structure": "a calculated one from the Open Quantum Materials Database"}, "values": {"neel_temperature_K": null, "mean_field_temperature_K": null, "curie_weiss_temperature_K": -28, "model_keeps_the_order": false, "magnon_bandwidth_meV": null, "mean_spins_with_what_they_induce_μB": {"Cr": 3.0}, "chief_couplings": [{"pair": "Cr–Cr", "distance_Å": 2.98, "neighbours": 6, "spins": "67% opposed", "J_meV": -0.77}, {"pair": "Cr–Cr", "distance_Å": 5.16, "neighbours": 6, "spins": "33% opposed", "J_meV": 0.14}, {"pair": "Cr–Cr", "distance_Å": 5.69, "neighbours": 1, "spins": "opposed", "J_meV": -0.25}, {"pair": "Cr–Cr", "distance_Å": 5.96, "neighbours": 6, "spins": "67% opposed", "J_meV": -0.24}, {"pair": "Cr–Cr", "distance_Å": 6.21, "neighbours": 1, "spins": "parallel", "J_meV": -0.5}, {"pair": "Cr–Cr", "distance_Å": 6.89, "neighbours": 6, "spins": "67% opposed", "J_meV": -0.21}]}, "ground_state": {"method": "r²SCAN+U", "program": "dft", "energy_above_hull_meV_per_atom": 0, "magnetic_order": "antiferromagnetic"}, "notes_on_the_results": {"notes": ["They are fitted to E = −Σ J e·e over pairs of unit vectors, so a positive J favours parallel spins. There are 7 couplings, out to 6.9 Å, which take in those of longer bonds. Of the couplings, 1 is too small to tell from none, and taken as none. The fit misses the energies by 0.04 meV per spin, where those energies span 4.9 meV per spin.", "All of one atom's couplings add up to: Cr +2.48 meV. In such a sum each counts as positive where it favours this order. In the model, parallel spins lie 4.9 meV per spin above this order, with the structure held.", "Cooled in UppASD, the model ends in a spiral or canted state, 0.90 meV per spin below this order. That gain is 42.0% of the cooled state's energy. In that state the Cr–Cr pairs at 2.98 Å that are parallel in this order have a mean cosine of −0.50, and the Cr–Cr pairs at 2.98 Å that are opposed in this order have a mean cosine of −0.50.", "In a classical Monte Carlo (UppASD) the cooled state orders at 11 K, against 17 K in mean field. Since that state isn't the collinear order that was calculated, neither of its temperatures is given as a value.", "The remaining notes are on the crystal's structure and ground state.", "In its magnetic order, a distortion strains the crystal by up to 0.3% and shifts atoms by up to 0.01 Å, which is averaged out in the structure that is given."]}, "run_times": {"this_property": ["r²SCAN+U single point, 16 runs (spin-polarised): from 9 s (8 atoms, 128 k-points) to 48 s (32 atoms, 32 k-points) on 4 vCPUs (AMD EPYC), summing to 6.6 min.", "UppASD, classical Heisenberg Monte Carlo temperature scan with the model's ground state (8 spins and 104 couplings per cell, supercells of some thousands of spins): 53 s on 16 vCPUs (AMD EPYC).", "Together these used 41 vCPU-minutes."]}}